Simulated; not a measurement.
{"material": "amorphous Si₀.₆Ge₀.₄O₂ on GaN", "family": "amorphous insulators on GaN and silicon carbide", "design": {"channel": "GaN", "host": "Si", "guest": "Ge", "share": 0.4, "nitrogen": 0}, "what": "one periodic stack of amorphous Si₀.₆Ge₀.₄O₂ and GaN(0001), with two interfaces", "formula": "Ga120Ge16H18N120O89Si24", "method": "Quenched from the melt with the learned potential PET-MAD, and partly relaxed in r²SCAN with the channel's inner planes held. The barriers use this stack's line-up, HSE06 edges for the channel, and dielectric-dependent PBE0 edges for the vibrating glass. The channel is two mirrored halves, whose backs are capped with hydrogen and face each other across a gap.", "check_against_measurements": {"summary": "Barriers for holes were compared with 18 photoemission values from three groups, mostly of simple oxides on GaN. A change of insulator within one group's values was 0.63 eV off, against 1.03 eV for predicting no change, but among the metal oxides alone it was hardly better than predicting no change. Barriers for electrons failed the same check (1.6 eV off, no better than no change), and oxynitrides, the interface's own dipole and the other properties are unchecked.", "properties": {"barrier for holes": {"bar": "missed, with an error in a change of 0.63 eV, where 0.5 was allowed and predicting no change gives 1.03", "least_change_taken_as_resolved": "0.65 eV"}}, "failed": {"barrier for electrons": "an error in a change of 1.63 eV, against a bar of 0.50 and 1.60 for predicting no change"}}, "known_limit": "Against 12 measured cases on GaN and SiC, ten of this method's conduction edges were within about 0.8 eV, as often high as low. MgO's was about 3 eV too low, and that of an oxide of Al and Ti 1.5 eV too high. So a change in the barrier for electrons between insulators was no better than predicting none.", "caveats": ["By our own rule, a cell is partly crystallised if its cations' strongest Bragg peak is over half a perfect crystal's. Glassy ones have 0.15 to 0.4 of it, and some lie between.", "The hybrid's gaps of these glasses can miss those of real films by about 2 eV either way. Silica's is 9.9 eV against a measured 8.9 (Afanas'ev and Stesmans, 2000), and MgO's barriers on GaN are 2.3 eV for holes and 0.1 for electrons, against a measured 1.2 and 2.8 (Supardan and colleagues, 2019)."], "against_photoemission": "This very pair wasn't compared. In the check's SiO₂ on GaN, the barrier for holes is within 0.1 eV of the median of 2 series of measurements (whose values span 1.2 eV). This design may miss by another amount.", "quench_ps": 13.8, "partly_crystallised": false, "strongest_bragg_peak_of_the_cations": 0.203, "barriers_ev": {"electrons": 1.813, "holes": 3.575}, "r2scan_gap_at_one_k_point_ev": 0.204, "largest_force_left_ev_angstrom": 0.253, "structure_from_learned_potential": {"lattice_angstrom": [[9.567, 5.524, 0.0], [-9.567, 5.524, 0.0], [0.0, 0.0, 48.138]], "sites_fractional": [["Ga", 0.9954, 0.4977, 0.5827], ["Ga", 0.1671, 0.8308, 0.5831], ["Ga", 0.9965, 0.9943, 0.5832], ["Ga", 0.1578, 0.3263, 0.5849], ["Ga", 0.3241, 0.6589, 0.5862], ["Ga", 0.3341, 0.1644, 0.5826], ["Ga", 0.4955, 0.4958, 0.5837], ["Ga", 0.6601, 0.8282, 0.5829], ["Ga", 0.4931, 0.995, 0.5798], ["Ga", 0.6646, 0.3305, 0.5833], ["Ga", 0.8305, 0.6645, 0.5822], ["Ga", 0.8269, 0.16, 0.5809], ["N", 0.1632, 0.6627, 0.5698], ["N", 0.3304, 0.9975, 0.5677], ["N", 0.1652, 0.1638, 0.5703], ["N", 0.3254, 0.4935, 0.571], ["N", 0.4901, 0.825, 0.5696], ["N", 0.4995, 0.3319, 0.5695], ["N", 0.6615, 0.664, 0.5697], ["N", 0.8288, 0.9936, 0.5688], ["N", 0.6619, 0.1613, 0.5687], ["N", 0.8289, 0.4977, 0.5689], ["N", 0.0004, 0.8312, 0.5697], ["N", 0.9934, 0.3282, 0.5694], ["Ga", 0.1671, 0.6665, 0.5296], ["Ga", 0.3326, 0.9997, 0.5282], ["Ga", 0.1667, 0.1668, 0.5297], ["Ga", 0.332, 0.4994, 0.5302], ["Ga", 0.498, 0.8311, 0.5293], ["Ga", 0.5002, 0.3334, 0.5294], ["Ga", 0.6658, 0.6661, 0.5293], ["Ga", 0.8328, 0.9987, 0.5288], ["Ga", 0.6663, 0.1665, 0.5285], ["Ga", 0.8329, 0.4997, 0.529], ["Ga", 0.0006, 0.8333, 0.5293], ["Ga", 0.9999, 0.3331, 0.5292], ["N", 0.0, 0.5, 0.5156], ["N", 0.1667, 0.8333, 0.5156], ["N", 0.0, 0.0, 0.5156], ["N", 0.1667, 0.3333, 0.5156], ["N", 0.3333, 0.6667, 0.5156], ["N", 0.3333, 0.1667, 0.5156], ["N", 0.5, 0.5, 0.5156], ["N", 0.6667, 0.8333, 0.5156], ["N", 0.5, 0.0, 0.5156], ["N", 0.6667, 0.3333, 0.5156], ["N", 0.8333, 0.6667, 0.5156], ["N", 0.8333, 0.1667, 0.5156], ["Ga", 0.0, 0.5, 0.475], ["Ga", 0.1667, 0.8333, 0.475], ["Ga", 0.0, 0.0, 0.475], ["Ga", 0.1667, 0.3333, 0.475], ["Ga", 0.3333, 0.6667, 0.475], ["Ga", 0.3333, 0.1667, 0.475], ["Ga", 0.5, 0.5, 0.475], ["Ga", 0.6667, 0.8333, 0.475], ["Ga", 0.5, 0.0, 0.475], ["Ga", 0.6667, 0.3333, 0.475], ["Ga", 0.8333, 0.6667, 0.475], ["Ga", 0.8333, 0.1667, 0.475], ["N", 0.1667, 0.6667, 0.4617], ["N", 0.3333, 1.0, 0.4617], ["N", 0.1667, 0.1667, 0.4617], ["N", 0.3333, 0.5, 0.4617], ["N", 0.5, 0.8333, 0.4617], ["N", 0.5, 0.3333, 0.4617], ["N", 0.6667, 0.6667, 0.4617], ["N", 0.8333, 1.0, 0.4617], ["N", 0.6667, 0.1667, 0.4617], ["N", 0.8333, 0.5, 0.4617], ["N", 0.0, 0.8333, 0.4617], ["N", 1.0, 0.3333, 0.4617], ["Ga", 0.1667, 0.6667, 0.421], ["Ga", 0.3333, 1.0, 0.421], ["Ga", 0.1667, 0.1667, 0.421], ["Ga", 0.3333, 0.5, 0.421], ["Ga", 0.5, 0.8333, 0.421], ["Ga", 0.5, 0.3333, 0.421], ["Ga", 0.6667, 0.6667, 0.421], ["Ga", 0.8333, 1.0, 0.421], ["Ga", 0.6667, 0.1667, 0.421], ["Ga", 0.8333, 0.5, 0.421], ["Ga", 0.0, 0.8333, 0.421], ["Ga", 1.0, 0.3333, 0.421], ["N", 0.0, 0.5, 0.4077], ["N", 0.1667, 0.8333, 0.4077], ["N", 0.0, 0.0, 0.4077], ["N", 0.1667, 0.3333, 0.4077], ["N", 0.3333, 0.6667, 0.4077], ["N", 0.3333, 0.1667, 0.4077], ["N", 0.5, 0.5, 0.4077], ["N", 0.6667, 0.8333, 0.4077], ["N", 0.5, 0.0, 0.4077], ["N", 0.6667, 0.3333, 0.4077], ["N", 0.8333, 0.6667, 0.4077], ["N", 0.8333, 0.1667, 0.4077], ["Ga", 0.0, 0.5, 0.367], ["Ga", 0.1667, 0.8333, 0.367], ["Ga", 0.0, 0.0, 0.367], ["Ga", 0.1667, 0.3333, 0.367], ["Ga", 0.3333, 0.6667, 0.367], ["Ga", 0.3333, 0.1667, 0.367], ["Ga", 0.5, 0.5, 0.367], ["Ga", 0.6667, 0.8333, 0.367], ["Ga", 0.5, 0.0, 0.367], ["Ga", 0.6667, 0.3333, 0.367], ["Ga", 0.8333, 0.6667, 0.367], ["Ga", 0.8333, 0.1667, 0.367], ["N", 0.1667, 0.6667, 0.3538], ["N", 0.3333, 1.0, 0.3538], ["N", 0.1667, 0.1667, 0.3538], ["N", 0.3333, 0.5, 0.3538], ["N", 0.5, 0.8333, 0.3538], ["N", 0.5, 0.3333, 0.3538], ["N", 0.6667, 0.6667, 0.3538], ["N", 0.8333, 1.0, 0.3538], ["N", 0.6667, 0.1667, 0.3538], ["N", 0.8333, 0.5, 0.3538], ["N", 0.0, 0.8333, 0.3538], ["N", 1.0, 0.3333, 0.3538], ["H", 0.3333, 1.0, 0.3326], ["H", 0.1667, 0.1667, 0.3326], ["H", 0.3333, 0.5, 0.3326], ["H", 0.5, 0.8333, 0.3326], ["H", 0.6667, 0.6667, 0.3326], ["H", 0.6667, 0.1667, 0.3326], ["H", 0.8333, 0.5, 0.3326], ["H", 0.0, 0.8333, 0.3326], ["H", 1.0, 0.3333, 0.3326], ["Ga", 0.0165, 0.5019, 0.0004], ["Ga", 0.172, 0.837, 0.0003], ["Ga", 0.0131, 0.0091, 0.9972], ["Ga", 0.1699, 0.3454, 0.004], ["Ga", 0.3451, 0.6788, 0.0], ["Ga", 0.3434, 0.1751, 0.0003], ["Ga", 0.5082, 0.5037, 0.0011], ["Ga", 0.6803, 0.8376, 0.0025], ["Ga", 0.5118, 0.0098, 0.9999], ["Ga", 0.6758, 0.3416, 0.001], ["Ga", 0.8449, 0.6777, 0.9987], ["Ga", 0.8401, 0.1689, 0.0001], ["N", 0.1768, 0.6712, 0.0135], ["N", 0.3407, 0.004, 0.0124], ["N", 0.1749, 0.1777, 0.0126], ["N", 0.3408, 0.5097, 0.0128], ["N", 0.5111, 0.841, 0.014], ["N", 0.5082, 0.3386, 0.0156], ["N", 0.6758, 0.6688, 0.0138], ["N", 0.8473, 0.0069, 0.0132], ["N", 0.6773, 0.1748, 0.0135], ["N", 0.85, 0.5101, 0.0116], ["N", 0.0101, 0.8452, 0.0136], ["N", 0.0004, 0.3329, 0.016], ["Ga", 0.1679, 0.6672, 0.0539], ["Ga", 0.3344, 0.0004, 0.0533], ["Ga", 0.1672, 0.1667, 0.0536], ["Ga", 0.3352, 0.5021, 0.0541], ["Ga", 0.5012, 0.8345, 0.0541], ["Ga", 0.5008, 0.3336, 0.0547], ["Ga", 0.6682, 0.6665, 0.054], ["Ga", 0.8365, 0.0017, 0.0537], ["Ga", 0.6681, 0.1678, 0.0538], ["Ga", 0.8358, 0.5019, 0.0531], ["Ga", 0.0011, 0.8353, 0.0536], ["Ga", 0.9989, 0.3329, 0.0554], ["N", 0.0, 0.5, 0.0672], ["N", 0.1667, 0.8333, 0.0672], ["N", 0.0, 0.0, 0.0672], ["N", 0.1667, 0.3333, 0.0672], ["N", 0.3333, 0.6667, 0.0672], ["N", 0.3333, 0.1667, 0.0672], ["N", 0.5, 0.5, 0.0672], ["N", 0.6667, 0.8333, 0.0672], ["N", 0.5, 0.0, 0.0672], ["N", 0.6667, 0.3333, 0.0672], ["N", 0.8333, 0.6667, 0.0672], ["N", 0.8333, 0.1667, 0.0672], ["Ga", 0.0, 0.5, 0.1079], ["Ga", 0.1667, 0.8333, 0.1079], ["Ga", 0.0, 0.0, 0.1079], ["Ga", 0.1667, 0.3333, 0.1079], ["Ga", 0.3333, 0.6667, 0.1079], ["Ga", 0.3333, 0.1667, 0.1079], ["Ga", 0.5, 0.5, 0.1079], ["Ga", 0.6667, 0.8333, 0.1079], ["Ga", 0.5, 0.0, 0.1079], ["Ga", 0.6667, 0.3333, 0.1079], ["Ga", 0.8333, 0.6667, 0.1079], ["Ga", 0.8333, 0.1667, 0.1079], ["N", 0.1667, 0.6667, 0.1212], ["N", 0.3333, 1.0, 0.1212], ["N", 0.1667, 0.1667, 0.1212], ["N", 0.3333, 0.5, 0.1212], ["N", 0.5, 0.8333, 0.1212], ["N", 0.5, 0.3333, 0.1212], ["N", 0.6667, 0.6667, 0.1212], ["N", 0.8333, 1.0, 0.1212], ["N", 0.6667, 0.1667, 0.1212], ["N", 0.8333, 0.5, 0.1212], ["N", 0.0, 0.8333, 0.1212], ["N", 1.0, 0.3333, 0.1212], ["Ga", 0.1667, 0.6667, 0.1619], ["Ga", 0.3333, 1.0, 0.1619], ["Ga", 0.1667, 0.1667, 0.1619], ["Ga", 0.3333, 0.5, 0.1619], ["Ga", 0.5, 0.8333, 0.1619], ["Ga", 0.5, 0.3333, 0.1619], ["Ga", 0.6667, 0.6667, 0.1619], ["Ga", 0.8333, 1.0, 0.1619], ["Ga", 0.6667, 0.1667, 0.1619], ["Ga", 0.8333, 0.5, 0.1619], ["Ga", 0.0, 0.8333, 0.1619], ["Ga", 1.0, 0.3333, 0.1619], ["N", 0.0, 0.5, 0.1752], ["N", 0.1667, 0.8333, 0.1752], ["N", 0.0, 0.0, 0.1752], ["N", 0.1667, 0.3333, 0.1752], ["N", 0.3333, 0.6667, 0.1752], ["N", 0.3333, 0.1667, 0.1752], ["N", 0.5, 0.5, 0.1752], ["N", 0.6667, 0.8333, 0.1752], ["N", 0.5, 0.0, 0.1752], ["N", 0.6667, 0.3333, 0.1752], ["N", 0.8333, 0.6667, 0.1752], ["N", 0.8333, 0.1667, 0.1752], ["Ga", 0.0, 0.5, 0.2158], ["Ga", 0.1667, 0.8333, 0.2158], ["Ga", 0.0, 0.0, 0.2158], ["Ga", 0.1667, 0.3333, 0.2158], ["Ga", 0.3333, 0.6667, 0.2158], ["Ga", 0.3333, 0.1667, 0.2158], ["Ga", 0.5, 0.5, 0.2158], ["Ga", 0.6667, 0.8333, 0.2158], ["Ga", 0.5, 0.0, 0.2158], ["Ga", 0.6667, 0.3333, 0.2158], ["Ga", 0.8333, 0.6667, 0.2158], ["Ga", 0.8333, 0.1667, 0.2158], ["N", 0.1667, 0.6667, 0.2291], ["N", 0.3333, 1.0, 0.2291], ["N", 0.1667, 0.1667, 0.2291], ["N", 0.3333, 0.5, 0.2291], ["N", 0.5, 0.8333, 0.2291], ["N", 0.5, 0.3333, 0.2291], ["N", 0.6667, 0.6667, 0.2291], ["N", 0.8333, 1.0, 0.2291], ["N", 0.6667, 0.1667, 0.2291], ["N", 0.8333, 0.5, 0.2291], ["N", 0.0, 0.8333, 0.2291], ["N", 1.0, 0.3333, 0.2291], ["H", 0.3333, 1.0, 0.2503], ["H", 0.1667, 0.1667, 0.2503], ["H", 0.3333, 0.5, 0.2503], ["H", 0.5, 0.8333, 0.2503], ["H", 0.6667, 0.6667, 0.2503], ["H", 0.6667, 0.1667, 0.2503], ["H", 0.8333, 0.5, 0.2503], ["H", 0.0, 0.8333, 0.2503], ["H", 1.0, 0.3333, 0.2503], ["O", 0.5907, 0.1664, 0.7707], ["O", 0.3631, 0.9347, 0.7134], ["O", 0.5141, 0.3456, 0.9206], ["O", 0.5061, 0.2994, 0.8701], ["O", 0.977, 0.9946, 0.621], ["Ge", 0.7178, 0.6188, 0.8236], ["O", 0.2832, 0.8102, 0.9121], ["O", 0.7944, 0.1241, 0.71], ["O", 0.195, 0.6683, 0.7168], ["Ge", 0.727, 0.1651, 0.6808], ["O", 0.5984, 0.2058, 0.6858], ["O", 0.8784, 0.7371, 0.9625], ["O", 0.4782, 0.8624, 0.7878], ["Si", 0.8103, 0.5107, 0.7215], ["O", 0.5008, 0.0002, 0.6216], ["O", 0.9919, 0.1315, 0.6715], ["Ge", 0.9998, 0.3234, 0.9444], ["O", 0.1441, 0.7935, 0.9637], ["O", 0.7617, 0.4395, 0.8953], ["O", 0.3998, 0.0173, 0.8187], ["O", 0.3954, 0.7364, 0.9618], ["O", 0.1124, 0.3281, 0.778], ["O", 0.1438, 0.4296, 0.8733], ["Ge", 0.1152, 0.0979, 0.9265], ["O", 0.8824, 0.1774, 0.9622], ["Si", 0.6768, 0.3794, 0.8665], ["O", 0.4814, 0.3659, 0.6687], ["Ge", 0.6371, 0.8176, 0.8522], ["O", 0.0518, 0.8306, 0.9153], ["O", 0.8084, 0.5131, 0.6615], ["O", 0.1039, 0.405, 0.7225], ["O", 0.863, 0.2949, 0.6619], ["O", 0.186, 0.3031, 0.832], ["Si", 0.4019, 0.7444, 0.812], ["O", 0.9385, 0.3642, 0.9146], ["O", 0.9925, 0.9454, 0.8531], ["O", 0.4861, 0.4792, 0.6206], ["O", 0.3211, 0.0052, 0.6651], ["O", 0.1022, 0.4542, 0.9687], ["Si", 0.4049, 0.2865, 0.8961], ["O", 0.6583, 0.6343, 0.6616], ["O", 0.2654, 0.5422, 0.9195], ["O", 0.3777, 0.2019, 0.9635], ["O", 0.6108, 0.5303, 0.7963], ["O", 0.121, 0.8733, 0.8146], ["Si", 0.2548, 0.8803, 0.8294], ["O", 0.1385, 0.518, 0.6718], ["Ge", 0.1429, 0.7826, 0.8915], ["Ge", 0.5618, 0.7395, 0.745], ["Ge", 0.84, 0.408, 0.6389], ["O", 0.7827, 0.4467, 0.7535], ["O", 0.8873, 0.6806, 0.7209], ["Ge", 0.5402, 0.04, 0.7967], ["O", 0.9906, 0.5011, 0.6201], ["O", 0.6488, 0.0001, 0.6649], ["Si", 0.9583, 0.8205, 0.7009], ["O", 0.6291, 0.6617, 0.8497], ["Ge", 0.014, 0.2799, 0.7472], ["O", 0.1242, 0.2811, 0.924], ["Si", 0.2198, 0.4103, 0.9001], ["Si", 0.9172, 0.4968, 0.9072], ["Si", 0.2926, 0.6098, 0.656], ["Ge", 0.9781, 0.1375, 0.6354], ["Si", 0.2932, 0.0159, 0.6977], ["O", 0.7604, 0.9427, 0.8721], ["O", 0.7012, 0.8287, 0.7641], ["Ge", 0.4467, 0.498, 0.7851], ["O", 0.778, 0.3541, 0.8026], ["Si", 0.932, 0.0123, 0.8751], ["O", 0.7006, 0.8518, 0.9647], ["Ge", 0.3529, 0.7168, 0.9257], ["Si", 0.3423, 0.001, 0.6322], ["Si", 0.5277, 0.3002, 0.6931], ["Si", 0.752, 0.3079, 0.7698], ["Si", 0.7865, 0.2571, 0.8265], ["O", 0.478, 0.7831, 0.7211], ["O", 0.9505, 0.5795, 0.9362], ["O", 0.4929, 0.8184, 0.8414], ["O", 0.8635, 0.8922, 0.7078], ["O", 0.8327, 0.678, 0.6191], ["O", 0.051, 0.0578, 0.8016], ["O", 0.8528, 0.7821, 0.8129], ["O", 0.3606, 0.1417, 0.6191], ["O", 0.747, 0.5107, 0.8448], ["O", 0.5319, 0.8209, 0.9166], ["O", 0.2958, 0.6311, 0.6234], ["Ge", 0.1698, 0.2388, 0.7982], ["O", 0.6478, 0.4304, 0.7113], ["O", 0.2287, 0.8842, 0.8626], ["O", 0.1255, 0.9333, 0.7056], ["O", 0.5621, 0.023, 0.9627], ["O", 0.0166, 0.1344, 0.7343], ["O", 0.9611, 0.0014, 0.9072], ["O", 0.4971, 0.4787, 0.9639], ["O", 0.0826, 0.0483, 0.9602], ["O", 0.6251, 0.8415, 0.62], ["O", 0.2575, 0.7378, 0.8208], ["O", 0.3956, 0.5989, 0.8064], ["Si", 0.638, 0.9814, 0.6318], ["O", 0.9361, 0.7783, 0.6687], ["Si", 0.0051, 0.742, 0.9454], ["O", 0.3477, 0.3158, 0.7892], ["Si", 0.8076, 0.654, 0.6513], ["O", 0.3863, 0.5408, 0.6655], ["O", 0.7152, 0.2656, 0.8551], ["O", 0.6601, 0.3599, 0.9642], ["O", 0.6933, 0.0924, 0.817], ["O", 0.3793, 0.1798, 0.7076], ["Si", 0.5027, 0.5065, 0.6531], ["Ge", 0.9157, 0.0665, 0.7038], ["Ge", 0.5816, 0.8875, 0.9508], ["O", 0.4501, 0.5585, 0.7517], ["O", 0.9882, 0.1723, 0.869], ["O", 0.9509, 0.3156, 0.8315], ["O", 0.7987, 0.1118, 0.6205], ["O", 0.0292, 0.6057, 0.8841], ["O", 0.924, 0.4748, 0.7081], ["O", 0.1044, 0.2942, 0.6219], ["Si", 0.0865, 0.5161, 0.7032], ["O", 0.359, 0.7611, 0.6727], ["O", 0.6876, 0.3104, 0.62], ["Si", 0.5148, 0.3475, 0.954], ["O", 0.2615, 0.1386, 0.9049], ["Si", 0.3485, 0.7861, 0.7054], ["Si", 0.0672, 0.309, 0.85], ["Si", 0.005, 0.9176, 0.8198], ["O", 0.8559, 0.2537, 0.7603], ["O", 0.2211, 0.8581, 0.6195], ["O", 0.3454, 0.3911, 0.8895]]}, "structure_after_r2scan": {"lattice_angstrom": [[9.567, 5.524, 0.0], [-9.567, 5.524, 0.0], [0.0, 0.0, 48.138]], "sites_fractional": [["Ga", 0.9922, 0.4972, 0.5827], ["Ga", 0.1643, 0.83, 0.5827], ["Ga", 0.9942, 0.9944, 0.5834], ["Ga", 0.1553, 0.3258, 0.585], ["Ga", 0.3204, 0.6573, 0.5861], ["Ga", 0.3316, 0.164, 0.5824], ["Ga", 0.4923, 0.4952, 0.5832], ["Ga", 0.6572, 0.8279, 0.5829], ["Ga", 0.4904, 0.9943, 0.5798], ["Ga", 0.6619, 0.33, 0.5827], ["Ga", 0.827, 0.6638, 0.5821], ["Ga", 0.8248, 0.1595, 0.5809], ["N", 0.1604, 0.6618, 0.5698], ["N", 0.3284, 0.997, 0.5676], ["N", 0.1627, 0.1635, 0.5704], ["N", 0.3222, 0.4931, 0.5709], ["N", 0.4871, 0.8242, 0.5698], ["N", 0.497, 0.3314, 0.5694], ["N", 0.6584, 0.6636, 0.5697], ["N", 0.8266, 0.9933, 0.569], ["N", 0.6597, 0.1605, 0.5688], ["N", 0.8265, 0.4977, 0.5688], ["N", 0.9973, 0.8307, 0.57], ["N", 0.9911, 0.3281, 0.5697], ["Ga", 0.1667, 0.6663, 0.5296], ["Ga", 0.3325, 0.9998, 0.5282], ["Ga", 0.1663, 0.1668, 0.5297], ["Ga", 0.3313, 0.4992, 0.5301], ["Ga", 0.4975, 0.831, 0.5293], ["Ga", 0.4999, 0.3334, 0.5292], ["Ga", 0.6654, 0.6662, 0.5293], ["Ga", 0.8326, 0.9987, 0.5289], ["Ga", 0.6661, 0.1664, 0.5285], ["Ga", 0.8328, 0.4999, 0.5289], ["Ga", 0.0002, 0.8334, 0.5294], ["Ga", 0.9996, 0.3332, 0.5292], ["N", 0.0, 0.5, 0.5156], ["N", 0.1667, 0.8333, 0.5156], ["N", 0.0, 0.0, 0.5156], ["N", 0.1667, 0.3333, 0.5156], ["N", 0.3333, 0.6667, 0.5156], ["N", 0.3333, 0.1667, 0.5156], ["N", 0.5, 0.5, 0.5156], ["N", 0.6667, 0.8333, 0.5156], ["N", 0.5, 0.0, 0.5156], ["N", 0.6667, 0.3333, 0.5156], ["N", 0.8333, 0.6667, 0.5156], ["N", 0.8333, 0.1667, 0.5156], ["Ga", 0.0, 0.5, 0.475], ["Ga", 0.1667, 0.8333, 0.475], ["Ga", 0.0, 0.0, 0.475], ["Ga", 0.1667, 0.3333, 0.475], ["Ga", 0.3333, 0.6667, 0.475], ["Ga", 0.3333, 0.1667, 0.475], ["Ga", 0.5, 0.5, 0.475], ["Ga", 0.6667, 0.8333, 0.475], ["Ga", 0.5, 0.0, 0.475], ["Ga", 0.6667, 0.3333, 0.475], ["Ga", 0.8333, 0.6667, 0.475], ["Ga", 0.8333, 0.1667, 0.475], ["N", 0.1667, 0.6667, 0.4617], ["N", 0.3333, 1.0, 0.4617], ["N", 0.1667, 0.1667, 0.4617], ["N", 0.3333, 0.5, 0.4617], ["N", 0.5, 0.8333, 0.4617], ["N", 0.5, 0.3333, 0.4617], ["N", 0.6667, 0.6667, 0.4617], ["N", 0.8333, 1.0, 0.4617], ["N", 0.6667, 0.1667, 0.4617], ["N", 0.8333, 0.5, 0.4617], ["N", 0.0, 0.8333, 0.4617], ["N", 1.0, 0.3333, 0.4617], ["Ga", 0.1667, 0.6667, 0.421], ["Ga", 0.3333, 1.0, 0.421], ["Ga", 0.1667, 0.1667, 0.421], ["Ga", 0.3333, 0.5, 0.421], ["Ga", 0.5, 0.8333, 0.421], ["Ga", 0.5, 0.3333, 0.421], ["Ga", 0.6667, 0.6667, 0.421], ["Ga", 0.8333, 1.0, 0.421], ["Ga", 0.6667, 0.1667, 0.421], ["Ga", 0.8333, 0.5, 0.421], ["Ga", 0.0, 0.8333, 0.421], ["Ga", 1.0, 0.3333, 0.421], ["N", 0.0, 0.5, 0.4077], ["N", 0.1667, 0.8333, 0.4077], ["N", 0.0, 0.0, 0.4077], ["N", 0.1667, 0.3333, 0.4077], ["N", 0.3333, 0.6667, 0.4077], ["N", 0.3333, 0.1667, 0.4077], ["N", 0.5, 0.5, 0.4077], ["N", 0.6667, 0.8333, 0.4077], ["N", 0.5, 0.0, 0.4077], ["N", 0.6667, 0.3333, 0.4077], ["N", 0.8333, 0.6667, 0.4077], ["N", 0.8333, 0.1667, 0.4077], ["Ga", 0.0, 0.5, 0.367], ["Ga", 0.1667, 0.8333, 0.367], ["Ga", 0.0, 0.0, 0.367], ["Ga", 0.1667, 0.3333, 0.367], ["Ga", 0.3333, 0.6667, 0.367], ["Ga", 0.3333, 0.1667, 0.367], ["Ga", 0.5, 0.5, 0.367], ["Ga", 0.6667, 0.8333, 0.367], ["Ga", 0.5, 0.0, 0.367], ["Ga", 0.6667, 0.3333, 0.367], ["Ga", 0.8333, 0.6667, 0.367], ["Ga", 0.8333, 0.1667, 0.367], ["N", 0.1667, 0.6667, 0.3538], ["N", 0.3333, 1.0, 0.3538], ["N", 0.1667, 0.1667, 0.3538], ["N", 0.3333, 0.5, 0.3538], ["N", 0.5, 0.8333, 0.3538], ["N", 0.5, 0.3333, 0.3538], ["N", 0.6667, 0.6667, 0.3538], ["N", 0.8333, 1.0, 0.3538], ["N", 0.6667, 0.1667, 0.3538], ["N", 0.8333, 0.5, 0.3538], ["N", 0.0, 0.8333, 0.3538], ["N", 1.0, 0.3333, 0.3538], ["H", 0.3333, 1.0, 0.3326], ["H", 0.1667, 0.1667, 0.3326], ["H", 0.3333, 0.5, 0.3326], ["H", 0.5, 0.8333, 0.3326], ["H", 0.6667, 0.6667, 0.3326], ["H", 0.6667, 0.1667, 0.3326], ["H", 0.8333, 0.5, 0.3326], ["H", 0.0, 0.8333, 0.3326], ["H", 1.0, 0.3333, 0.3326], ["Ga", 0.0095, 0.5017, 0.0003], ["Ga", 0.1704, 0.8356, 0.0008], ["Ga", 0.0091, 0.005, 0.9965], ["Ga", 0.1699, 0.3354, 0.0058], ["Ga", 0.3395, 0.6752, 0.0004], ["Ga", 0.3411, 0.1705, 0.0012], ["Ga", 0.5052, 0.5004, 0.0007], ["Ga", 0.6766, 0.8354, 0.0006], ["Ga", 0.5094, 0.0084, 0.9985], ["Ga", 0.6724, 0.3409, 0.0002], ["Ga", 0.8445, 0.6811, 0.0], ["Ga", 0.8382, 0.1699, 0.9989], ["N", 0.1733, 0.6692, 0.0136], ["N", 0.3405, 0.0007, 0.0127], ["N", 0.1728, 0.1699, 0.0137], ["N", 0.3375, 0.5067, 0.0125], ["N", 0.5082, 0.8389, 0.0128], ["N", 0.5062, 0.337, 0.0157], ["N", 0.6719, 0.6683, 0.0134], ["N", 0.8427, 0.0049, 0.0117], ["N", 0.6741, 0.173, 0.0127], ["N", 0.8446, 0.5097, 0.0118], ["N", 0.0112, 0.8457, 0.0147], ["N", 0.0019, 0.3322, 0.0148], ["Ga", 0.1674, 0.6671, 0.0541], ["Ga", 0.3346, 0.9998, 0.0535], ["Ga", 0.1668, 0.1648, 0.0543], ["Ga", 0.3352, 0.5022, 0.0544], ["Ga", 0.5014, 0.8349, 0.0537], ["Ga", 0.5008, 0.3335, 0.0548], ["Ga", 0.6677, 0.6668, 0.054], ["Ga", 0.8358, 0.0013, 0.0531], ["Ga", 0.6672, 0.1674, 0.0535], ["Ga", 0.8346, 0.5016, 0.0533], ["Ga", 0.0016, 0.8357, 0.0543], ["Ga", 0.9985, 0.3326, 0.055], ["N", 0.0, 0.5, 0.0672], ["N", 0.1667, 0.8333, 0.0672], ["N", 0.0, 0.0, 0.0672], ["N", 0.1667, 0.3333, 0.0672], ["N", 0.3333, 0.6667, 0.0672], ["N", 0.3333, 0.1667, 0.0672], ["N", 0.5, 0.5, 0.0672], ["N", 0.6667, 0.8333, 0.0672], ["N", 0.5, 0.0, 0.0672], ["N", 0.6667, 0.3333, 0.0672], ["N", 0.8333, 0.6667, 0.0672], ["N", 0.8333, 0.1667, 0.0672], ["Ga", 0.0, 0.5, 0.1079], ["Ga", 0.1667, 0.8333, 0.1079], ["Ga", 0.0, 0.0, 0.1079], ["Ga", 0.1667, 0.3333, 0.1079], ["Ga", 0.3333, 0.6667, 0.1079], ["Ga", 0.3333, 0.1667, 0.1079], ["Ga", 0.5, 0.5, 0.1079], ["Ga", 0.6667, 0.8333, 0.1079], ["Ga", 0.5, 0.0, 0.1079], ["Ga", 0.6667, 0.3333, 0.1079], ["Ga", 0.8333, 0.6667, 0.1079], ["Ga", 0.8333, 0.1667, 0.1079], ["N", 0.1667, 0.6667, 0.1212], ["N", 0.3333, 1.0, 0.1212], ["N", 0.1667, 0.1667, 0.1212], ["N", 0.3333, 0.5, 0.1212], ["N", 0.5, 0.8333, 0.1212], ["N", 0.5, 0.3333, 0.1212], ["N", 0.6667, 0.6667, 0.1212], ["N", 0.8333, 1.0, 0.1212], ["N", 0.6667, 0.1667, 0.1212], ["N", 0.8333, 0.5, 0.1212], ["N", 0.0, 0.8333, 0.1212], ["N", 1.0, 0.3333, 0.1212], ["Ga", 0.1667, 0.6667, 0.1619], ["Ga", 0.3333, 1.0, 0.1619], ["Ga", 0.1667, 0.1667, 0.1619], ["Ga", 0.3333, 0.5, 0.1619], ["Ga", 0.5, 0.8333, 0.1619], ["Ga", 0.5, 0.3333, 0.1619], ["Ga", 0.6667, 0.6667, 0.1619], ["Ga", 0.8333, 1.0, 0.1619], ["Ga", 0.6667, 0.1667, 0.1619], ["Ga", 0.8333, 0.5, 0.1619], ["Ga", 0.0, 0.8333, 0.1619], ["Ga", 1.0, 0.3333, 0.1619], ["N", 0.0, 0.5, 0.1752], ["N", 0.1667, 0.8333, 0.1752], ["N", 0.0, 0.0, 0.1752], ["N", 0.1667, 0.3333, 0.1752], ["N", 0.3333, 0.6667, 0.1752], ["N", 0.3333, 0.1667, 0.1752], ["N", 0.5, 0.5, 0.1752], ["N", 0.6667, 0.8333, 0.1752], ["N", 0.5, 0.0, 0.1752], ["N", 0.6667, 0.3333, 0.1752], ["N", 0.8333, 0.6667, 0.1752], ["N", 0.8333, 0.1667, 0.1752], ["Ga", 0.0, 0.5, 0.2158], ["Ga", 0.1667, 0.8333, 0.2158], ["Ga", 0.0, 0.0, 0.2158], ["Ga", 0.1667, 0.3333, 0.2158], ["Ga", 0.3333, 0.6667, 0.2158], ["Ga", 0.3333, 0.1667, 0.2158], ["Ga", 0.5, 0.5, 0.2158], ["Ga", 0.6667, 0.8333, 0.2158], ["Ga", 0.5, 0.0, 0.2158], ["Ga", 0.6667, 0.3333, 0.2158], ["Ga", 0.8333, 0.6667, 0.2158], ["Ga", 0.8333, 0.1667, 0.2158], ["N", 0.1667, 0.6667, 0.2291], ["N", 0.3333, 1.0, 0.2291], ["N", 0.1667, 0.1667, 0.2291], ["N", 0.3333, 0.5, 0.2291], ["N", 0.5, 0.8333, 0.2291], ["N", 0.5, 0.3333, 0.2291], ["N", 0.6667, 0.6667, 0.2291], ["N", 0.8333, 1.0, 0.2291], ["N", 0.6667, 0.1667, 0.2291], ["N", 0.8333, 0.5, 0.2291], ["N", 0.0, 0.8333, 0.2291], ["N", 1.0, 0.3333, 0.2291], ["H", 0.3333, 1.0, 0.2503], ["H", 0.1667, 0.1667, 0.2503], ["H", 0.3333, 0.5, 0.2503], ["H", 0.5, 0.8333, 0.2503], ["H", 0.6667, 0.6667, 0.2503], ["H", 0.6667, 0.1667, 0.2503], ["H", 0.8333, 0.5, 0.2503], ["H", 0.0, 0.8333, 0.2503], ["H", 1.0, 0.3333, 0.2503], ["O", 0.5596, 0.1558, 0.7732], ["O", 0.3438, 0.9295, 0.7133], ["O", 0.4897, 0.3293, 0.9207], ["O", 0.4803, 0.3438, 0.87], ["O", 0.9748, 0.9963, 0.6213], ["Ge", 0.6681, 0.6497, 0.8315], ["O", 0.2806, 0.8411, 0.9106], ["O", 0.782, 0.128, 0.7103], ["O", 0.1709, 0.6643, 0.7165], ["Ge", 0.714, 0.1655, 0.6807], ["O", 0.5816, 0.2017, 0.6851], ["O", 0.8872, 0.7774, 0.9663], ["O", 0.4557, 0.862, 0.7994], ["Si", 0.7873, 0.5055, 0.7213], ["O", 0.495, 0.9993, 0.6218], ["O", 0.9796, 0.1295, 0.6724], ["Ge", 0.9614, 0.3364, 0.943], ["O", 0.1407, 0.8006, 0.9637], ["O", 0.7383, 0.4788, 0.8964], ["O", 0.3563, 0.0274, 0.8188], ["O", 0.3799, 0.7303, 0.9599], ["O", 0.0771, 0.3317, 0.7795], ["O", 0.1229, 0.4372, 0.8728], ["Ge", 0.0865, 0.1145, 0.926], ["O", 0.8531, 0.1852, 0.9605], ["Si", 0.6517, 0.4158, 0.8677], ["O", 0.4627, 0.3578, 0.6674], ["Ge", 0.5587, 0.8006, 0.8748], ["O", 0.0502, 0.8656, 0.9187], ["O", 0.7968, 0.5133, 0.6614], ["O", 0.078, 0.4007, 0.7235], ["O", 0.8504, 0.2951, 0.662], ["O", 0.1279, 0.2799, 0.8352], ["Si", 0.3598, 0.7476, 0.8231], ["O", 0.9016, 0.3835, 0.9137], ["O", 0.9495, 0.9689, 0.8556], ["O", 0.4701, 0.4769, 0.62], ["O", 0.3078, 0.0012, 0.665], ["O", 0.0617, 0.4737, 0.9654], ["Si", 0.3821, 0.3132, 0.8973], ["O", 0.64, 0.6282, 0.6611], ["O", 0.2022, 0.5546, 0.9187], ["O", 0.3737, 0.1876, 0.9645], ["O", 0.5568, 0.5513, 0.8056], ["O", 0.0706, 0.8784, 0.8194], ["Si", 0.2141, 0.8972, 0.8316], ["O", 0.1206, 0.5122, 0.6722], ["Ge", 0.1288, 0.8137, 0.8928], ["Ge", 0.5249, 0.7375, 0.7493], ["Ge", 0.8296, 0.4091, 0.6389], ["O", 0.7507, 0.4369, 0.753], ["O", 0.8663, 0.6758, 0.7206], ["Ge", 0.507, 0.0418, 0.8017], ["O", 0.9807, 0.5006, 0.6202], ["O", 0.6411, 0.9999, 0.6651], ["Si", 0.9394, 0.8177, 0.701], ["O", 0.5893, 0.6716, 0.8626], ["Ge", 0.9811, 0.277, 0.7481], ["O", 0.089, 0.2956, 0.9238], ["Si", 0.1895, 0.4257, 0.9013], ["Si", 0.8917, 0.5242, 0.9077], ["Si", 0.2749, 0.6029, 0.6561], ["Ge", 0.9725, 0.1371, 0.636], ["Si", 0.2756, 0.011, 0.6973], ["O", 0.7132, 0.9523, 0.8787], ["O", 0.6736, 0.8281, 0.7653], ["Ge", 0.3922, 0.5067, 0.7932], ["O", 0.7422, 0.3586, 0.803], ["Si", 0.882, 0.0244, 0.8783], ["O", 0.6802, 0.8345, 0.9618], ["Ge", 0.3123, 0.7226, 0.926], ["Si", 0.3351, 0.999, 0.6322], ["Si", 0.5089, 0.2946, 0.6922], ["Si", 0.7187, 0.3018, 0.771], ["Si", 0.7508, 0.2742, 0.8293], ["O", 0.4527, 0.7746, 0.7219], ["O", 0.9243, 0.6052, 0.9369], ["O", 0.4312, 0.8021, 0.8547], ["O", 0.8488, 0.8927, 0.7088], ["O", 0.8185, 0.6746, 0.619], ["O", 0.0057, 0.0573, 0.8013], ["O", 0.8003, 0.8018, 0.8172], ["O", 0.3547, 0.1396, 0.6189], ["O", 0.725, 0.5443, 0.846], ["O", 0.4966, 0.7916, 0.9127], ["O", 0.2835, 0.6274, 0.6234], ["Ge", 0.1256, 0.2367, 0.8001], ["O", 0.6269, 0.4274, 0.7101], ["O", 0.204, 0.9227, 0.865], ["O", 0.1077, 0.9292, 0.7051], ["O", 0.5446, 0.0102, 0.9599], ["O", 0.9943, 0.1352, 0.7362], ["O", 0.9278, 0.0117, 0.9096], ["O", 0.4856, 0.4669, 0.9639], ["O", 0.076, 0.0891, 0.961], ["O", 0.6217, 0.843, 0.62], ["O", 0.2164, 0.7525, 0.8268], ["O", 0.3345, 0.5944, 0.8163], ["Si", 0.6333, 0.9818, 0.632], ["O", 0.9157, 0.7783, 0.6688], ["Si", 0.0001, 0.7666, 0.9471], ["O", 0.3072, 0.3233, 0.7947], ["Si", 0.7911, 0.6513, 0.6512], ["O", 0.3676, 0.5325, 0.6654], ["O", 0.686, 0.2983, 0.8574], ["O", 0.6532, 0.3548, 0.9631], ["O", 0.6556, 0.1067, 0.8234], ["O", 0.3614, 0.1751, 0.707], ["Si", 0.4847, 0.5004, 0.6525], ["Ge", 0.9013, 0.0671, 0.7048], ["Ge", 0.5618, 0.8722, 0.949], ["O", 0.3956, 0.5685, 0.76], ["O", 0.9316, 0.1849, 0.8736], ["O", 0.916, 0.3322, 0.8339], ["O", 0.7942, 0.1121, 0.6208], ["O", 0.0121, 0.6364, 0.8861], ["O", 0.9011, 0.4688, 0.7083], ["O", 0.0989, 0.2931, 0.6222], ["Si", 0.064, 0.5109, 0.7033], ["O", 0.341, 0.754, 0.673], ["O", 0.6787, 0.3116, 0.6197], ["Si", 0.5032, 0.3351, 0.9538], ["O", 0.2299, 0.168, 0.9031], ["Si", 0.3259, 0.7795, 0.7055], ["Si", 0.0226, 0.3097, 0.8523], ["Si", 0.957, 0.9284, 0.8229], ["O", 0.8219, 0.246, 0.7619], ["O", 0.2149, 0.8568, 0.6192], ["O", 0.3368, 0.4333, 0.8979]]}, "definitions": "The barrier for holes is the channel's valence edge less the insulator's, and that for electrons is the insulator's conduction edge less the channel's. By our own rule, the glass's valence edge passes over one filled level for every 20 anions, which in oxides usually puts it 0.2 to 0.7 eV under the highest, and with nitrogen can put it further. Its conduction edge passes over up to as many empty levels that are spread over fewer than ten atoms.", "run_times": ["r²SCAN and HSE06 on the channel's crystal (4 atoms): 11 s on 16 vCPUs (Intel Xeon).", "melt, quench and vibrations of the glass with PET-MAD, 6 runs (114 atoms): 1,279 to 2,424 s each on 4 vCPUs (AMD EPYC, Intel Xeon).", "r²SCAN relaxation of the glass in the DFT code, 6 runs (114 atoms): 92 to 279 s each on 16 vCPUs (AMD EPYC, Intel Xeon).", "levels of the glass in the DFT code, once with HSE06 and twice with dielectric-dependent PBE0, 6 runs (114 atoms): 265 to 495 s each on 16 vCPUs (AMD EPYC, Intel Xeon).", "melt and quench of the insulator on the channel with PET-MAD, 10 runs (297 atoms): 797 to 2,267 s each on 16 vCPUs (AMD EPYC, Intel Xeon).", "r²SCAN relaxation of the stack in the DFT code, 10 runs (387 atoms): 276 to 1,215 s each on 16 vCPUs (AMD EPYC, Intel Xeon)."]}